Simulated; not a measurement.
{"material": "HfO2 with Ca on 6.25% of the cation sites and Ta on 12.5% of the cation sites, stress-free", "wanted": "its permittivity, stiffness and piezoelectric constants", "series": ["Fluorite oxides with 2 Ca on cation sites and 4 Ta on cation sites, in a cell of 32 formula units, stress-free: the host changes", "HfO2 with 2 X on cation sites and 4 Ta on cation sites, in a cell of 32 formula units, stress-free: the element X changes", "HfO2 with n Ca on cation sites and 2n Ta on cation sites, in a cell of 32 formula units, stress-free: the number n changes"], "method": "Plane-wave PAW DFT in our DFT code, at 0 K, in a neutral periodic cell of 32 formula units, Hf26Ta4Ca2O64, with a smooth cutoff centred at 570 eV (510 in HSE06). Structures were searched with the learned potential PET-MAD, and relaxed on the forces of r²SCAN+rVV10. The cations are in one fixed quasi-random arrangement. The search for the tetragonal phase leans against forms in which Hf and Zr lose their eighth bond, so such a form can lie lower. The cell's edges are relaxed and its angles held, but for the monoclinic one. Values in r²SCAN, PBEsol, LDA and HSE06 are each relaxed again in that functional, on its own lattice. Gaps are between the last filled and the first empty level on four k-points that include Γ, after a search for lower electronic states. Optical permittivities and Born charges are by perturbation theory, on k-points that our DFT code refines. The ions' harmonic response, the stiffness and the Berry phases are by finite differences on the k-point (¼, ¼, ¼), and in HSE06 on those four points.", "definitions": "Permittivities are relative and at fixed strain, stiffnesses are at fixed field, and piezoelectric constants are the proper ones. All are those of one domain, with no part from moving walls, hopping defects or a change of phase. Axes 1, 2 and 3 are x, y and z, which lie along or near each cell's a, b and c. In the polar phase a is the long axis, and c points along the polarisation as counted from the fluorite structure. The tetragonal phase has a cell like the fluorite's, and its fourfold axis is that of its largest shift, which is usually a. d33f is along c, with the plane across it clamped. A mean is a third of the trace. The effective polar frequency is that at which one vibration with all the Born charges' strength would give the ions' part of the permittivity. The shifts are means along axis 3, for a field or a strain along it, and linearity is tested only there. Coordinations are Hoppe's effective ones.", "known_errors": ["Mean errors of r²SCAN+rVV10 against measurements at room temperature, with marks that were set beforehand: monoclinic and polar fluorites' static permittivity, 17% on 4 values (mark 25%); bulk yttria-stabilised zirconia's static permittivity, 21% on 4 values (mark 20%) and 44% on 1 change with doping, which misses; doped tetragonal and cubic films' static permittivity, 41% on 6 values (mark 25%), which misses; yttria-stabilised zirconia's optical permittivity, 9% on 1 value (mark 10%).", "For HfO2 and its alloys alone, the sizes were off by these amounts: static permittivity −31 to +145% (8 values).", "For ZrO2 and its alloys alone, the sizes were off by these amounts: static permittivity −11 to +27% (6 values); optical permittivity +9% (1 value).", "Laboratories differ by up to about half on these permittivities. Stiffnesses, piezoelectric constants, strained films and uncompensated vacancies weren't checked against measurements.", "Against denser k-meshes, in one or two doped cells, the semilocal permittivities, stiffnesses and e33 moved by 0.2% at most, and the shears' e by under 2%, but the one k-point splits tetragonal HfO2's two equal principal values by up to 6%.", "In 16 polar cells VASP, along our DFT code's patterns of shifts, differed on average by 2.9% in the ions' part of ε33, 3.7% in e33 and 0.6% in C33.", "In 3 doped hafnias, the standard deviation between two or three quasi-random arrangements was 0 to 2% in the monoclinic phase's mean static permittivity, 1 to 5% in the polar one's, 18 to 39% in the tetragonal one's and 7 to 43% in e33.", "In 5 doped zirconias, the standard deviation between two or three quasi-random arrangements was 0 to 1% in the monoclinic phase's mean static permittivity, 1 to 10% in the polar one's, 2 to 7% in the tetragonal one's and 3 to 32% in e33."], "doubts": ["Some of these results are doubtful; see the notes after them."], "phases": {"polar orthorhombic (Pca2₁)": {"mean_static_permittivity": {"r²SCAN+rVV10": 22.7, "r²SCAN": 23.8, "PBEsol": 25.2, "LDA": 23.0, "HSE06": 23.6}, "static_permittivity_11_22_33": {"r²SCAN+rVV10": [20.0, 25.0, 23.2], "r²SCAN": [20.5, 26.5, 24.4], "PBEsol": [21.4, 29.9, 24.5], "LDA": [20.1, 26.7, 22.2], "HSE06": [19.8, 27.3, 23.9]}, "mean_optical_permittivity": {"r²SCAN+rVV10": 4.79, "r²SCAN": 4.76, "PBEsol": 5.21, "LDA": 5.23, "HSE06": 4.46}, "e33_C_per_m2": {"r²SCAN+rVV10": -1.57, "r²SCAN": -1.53, "PBEsol": -1.25, "LDA": -1.23, "HSE06": -1.27}, "e31_C_per_m2": {"r²SCAN+rVV10": -1.78, "r²SCAN": -2.18, "PBEsol": -1.55, "LDA": -1.28, "HSE06": -2.17}, "e32_C_per_m2": {"r²SCAN+rVV10": -1.51, "r²SCAN": -1.55, "PBEsol": -1.36, "LDA": -1.31, "HSE06": -1.46}, "e15_C_per_m2": {"r²SCAN+rVV10": -0.18, "r²SCAN": -0.24, "PBEsol": -0.1, "LDA": -0.06, "HSE06": -0.25}, "e24_C_per_m2": {"r²SCAN+rVV10": 0.75, "r²SCAN": 0.77, "PBEsol": 1.05, "LDA": 0.9, "HSE06": 0.78}, "d33_pm_per_V": {"r²SCAN+rVV10": -2.6, "r²SCAN": -2.2, "PBEsol": -1.7, "LDA": -1.8, "HSE06": -1.3}, "d31_pm_per_V": {"r²SCAN+rVV10": -3.3, "r²SCAN": -5.1, "PBEsol": -3.1, "LDA": -1.9, "HSE06": -5.8}, "d32_pm_per_V": {"r²SCAN+rVV10": -1.8, "r²SCAN": -1.5, "PBEsol": -1.8, "LDA": -1.9, "HSE06": -1.4}, "d15_pm_per_V": {"r²SCAN+rVV10": -1.9, "r²SCAN": -2.9, "PBEsol": -1.2, "LDA": -0.7, "HSE06": -3.3}, "d24_pm_per_V": {"r²SCAN+rVV10": 8.3, "r²SCAN": 8.9, "PBEsol": 13.3, "LDA": 10.2, "HSE06": 8.8}, "d33f_pm_per_V": {"r²SCAN+rVV10": -4.18, "r²SCAN": -4.09, "PBEsol": -3.33, "LDA": -3.08, "HSE06": -3.19}, "C11_C22_C33_GPa": {"r²SCAN+rVV10": [378, 395, 377], "r²SCAN": [345, 391, 378], "PBEsol": [349, 382, 379], "LDA": [395, 403, 399], "HSE06": [322, 402, 399]}, "C23_C13_C12_GPa": {"r²SCAN+rVV10": [129, 110, 147], "r²SCAN": [127, 98, 132], "PBEsol": [130, 116, 138], "LDA": [140, 134, 159], "HSE06": [130, 96, 124]}, "C44_C55_C66_GPa": {"r²SCAN+rVV10": [92, 91, 133], "r²SCAN": [89, 82, 127], "PBEsol": [81, 80, 120], "LDA": [89, 91, 131], "HSE06": [90, 76, 120]}, "Hill_bulk_and_shear_moduli_GPa": {"r²SCAN+rVV10": [213, 112], "r²SCAN": [202, 108], "PBEsol": [208, 102], "LDA": [229, 111], "HSE06": [201, 106]}, "gap_eV": {"r²SCAN+rVV10": 3.92, "r²SCAN": 3.96, "PBEsol": 3.63, "LDA": 3.62, "HSE06": 5.32}, "lattice_constants_A": {"r²SCAN+rVV10": [5.232, 5.014, 5.061], "r²SCAN": [5.252, 5.026, 5.076], "PBEsol": [5.229, 5.014, 5.06], "LDA": [5.179, 4.974, 5.016], "HSE06": [5.249, 5.029, 5.078]}, "what_explains_them_in_r²SCAN+rVV10": {"volume_per_cation_site_A3": 33.2, "density_g_per_cm3": 10.112, "by_element": {"Ta": {"coordination": 6.5, "bond_A": 2.043, "bader_charge_e": 3.04, "mean_born_charge_e": 6.16, "shift_against_O_pm_per_MV_per_cm": 0.73, "shift_against_O_pm_per_percent_of_strain": -1.12}, "Hf": {"coordination": 6.7, "bond_A": 2.128, "bader_charge_e": 2.73, "mean_born_charge_e": 5.23, "shift_against_O_pm_per_MV_per_cm": 0.75, "shift_against_O_pm_per_percent_of_strain": -1.11}, "Ca": {"coordination": 6.7, "bond_A": 2.285, "bader_charge_e": 1.58, "mean_born_charge_e": 2.57, "shift_against_O_pm_per_MV_per_cm": 0.82, "shift_against_O_pm_per_percent_of_strain": -1.55}, "O": {"coordination": 3.3, "bond_A": 2.118, "bader_charge_e": -1.35, "mean_born_charge_e": -2.59}}, "largest_shear_stress_that_the_held_shape_leaves_GPa": 0.5, "anions'_mean_polar_shift_A": 0.282, "effective_polar_frequency_per_cm": 299, "ions'_part_of_the_permittivity_33": {"linear": 18.5, "between fields of ±1 MV/cm": 18.5}, "with_the_ions_clamped": {"e33_C_per_m2": 0.61, "C33_GPa": 450}, "ions'_part_of_e33_C_per_m2": {"linear": -2.17, "between strains of ±0.5%": -2.18}}}, "tetragonal (P4₂/nmc)": {"mean_static_permittivity": {"r²SCAN+rVV10": 36.9, "r²SCAN": 43.0, "PBEsol": 34.2, "LDA": 35.5, "HSE06": 38.4}, "static_permittivity's_principal_values": {"r²SCAN+rVV10": [17.6, 43.3, 50.0], "r²SCAN": [17.8, 39.5, 71.6], "PBEsol": [18.7, 36.7, 47.3], "LDA": [20.6, 37.0, 49.0], "HSE06": [17.8, 43.9, 53.4]}, "mean_optical_permittivity": {"r²SCAN+rVV10": 4.71, "r²SCAN": 4.66, "PBEsol": 5.11, "LDA": 5.25, "HSE06": 4.37}, "Hill_bulk_and_shear_moduli_GPa": {"r²SCAN+rVV10": [154, 53]}, "gap_eV": {"r²SCAN+rVV10": 4.38, "r²SCAN": 4.43, "PBEsol": 3.9, "LDA": 3.44, "HSE06": 5.54}, "lattice_constants_A": {"r²SCAN+rVV10": [5.266, 5.052, 5.076], "r²SCAN": [5.3, 5.067, 5.091], "PBEsol": [5.261, 5.054, 5.078], "LDA": [5.11, 5.022, 5.021], "HSE06": [5.317, 5.069, 5.088]}, "share_of_Hf_and_Zr_with_eight_bonds_of_those_that_vacancies_allow": {"r²SCAN+rVV10": 0.31, "r²SCAN": 0.27, "PBEsol": 0.31, "LDA": 0.5, "HSE06": 0.15}, "what_explains_them_in_r²SCAN+rVV10": {"volume_per_cation_site_A3": 33.76, "density_g_per_cm3": 9.944, "by_element": {"Ta": {"coordination": 5.5, "bond_A": 1.976, "bader_charge_e": 3.02, "mean_born_charge_e": 6.2, "shift_against_O_pm_per_MV_per_cm": 1.57}, "Hf": {"coordination": 6.3, "bond_A": 2.119, "bader_charge_e": 2.73, "mean_born_charge_e": 5.24, "shift_against_O_pm_per_MV_per_cm": 1.91}, "Ca": {"coordination": 7.5, "bond_A": 2.35, "bader_charge_e": 1.6, "mean_born_charge_e": 2.54, "shift_against_O_pm_per_MV_per_cm": 1.75}, "O": {"coordination": 3.0, "bond_A": 2.104, "bader_charge_e": -1.35, "mean_born_charge_e": -2.59}}, "largest_shear_stress_that_the_held_shape_leaves_GPa": 0.8, "anions'_mean_tetragonal_shift_along_a_b_c_A": [0.33, 0.03, 0.01], "effective_polar_frequency_per_cm": 221, "ions'_part_of_the_permittivity_33": {"linear": 40.1, "between fields of ±1 MV/cm": 42.7}}}, "monoclinic (P2₁/c)": {"mean_static_permittivity": {"r²SCAN+rVV10": 18.1, "r²SCAN": 18.5, "PBEsol": 19.1, "LDA": 18.1, "HSE06": 17.9}, "static_permittivity's_principal_values": {"r²SCAN+rVV10": [14.7, 19.0, 20.7], "r²SCAN": [15.1, 19.4, 21.2], "PBEsol": [15.5, 19.8, 21.9], "LDA": [14.7, 18.9, 20.9], "HSE06": [14.8, 18.6, 20.3]}, "mean_optical_permittivity": {"r²SCAN+rVV10": 4.64, "r²SCAN": 4.61, "PBEsol": 5.02, "LDA": 5.05, "HSE06": 4.31}, "Hill_bulk_and_shear_moduli_GPa": {"r²SCAN+rVV10": [184, 101]}, "gap_eV": {"r²SCAN+rVV10": 4.1, "r²SCAN": 4.07, "PBEsol": 3.56, "LDA": 3.56, "HSE06": 5.21}, "lattice_constants_A": {"r²SCAN+rVV10": [5.253, 5.092, 5.184], "r²SCAN": [5.289, 5.117, 5.183], "PBEsol": [5.268, 5.102, 5.175], "LDA": [5.212, 5.053, 5.139], "HSE06": [5.298, 5.129, 5.175]}, "what_explains_them_in_r²SCAN+rVV10": {"angles_deg": [90.0, 90.0, 99.2], "volume_per_cation_site_A3": 34.22, "density_g_per_cm3": 9.81, "by_element": {"Ta": {"coordination": 6.3, "bond_A": 2.032, "bader_charge_e": 3.02, "mean_born_charge_e": 6.09, "shift_against_O_pm_per_MV_per_cm": 0.52}, "Hf": {"coordination": 6.7, "bond_A": 2.124, "bader_charge_e": 2.72, "mean_born_charge_e": 5.17, "shift_against_O_pm_per_MV_per_cm": 0.52}, "Ca": {"coordination": 6.8, "bond_A": 2.284, "bader_charge_e": 1.58, "mean_born_charge_e": 2.55, "shift_against_O_pm_per_MV_per_cm": 0.46}, "O": {"coordination": 3.3, "bond_A": 2.117, "bader_charge_e": -1.34, "mean_born_charge_e": -2.56}}, "largest_shear_stress_that_the_held_shape_leaves_GPa": 0.6, "effective_polar_frequency_per_cm": 341, "ions'_part_of_the_permittivity_33": {"linear": 14.3, "between fields of ±1 MV/cm": 14.3}}}}, "changes": {"from": "HfO2, stress-free", "the polar phase's mean static permittivity": {"r²SCAN+rVV10": 1.8, "r²SCAN": 2.2, "PBEsol": 2.9, "LDA": 1.9, "HSE06": 2.8, "methods_agree_on_the_sign": "yes"}, "the polar phase's e33, in C/m²": {"r²SCAN+rVV10": -0.17, "r²SCAN": -0.26, "PBEsol": 0.09, "LDA": 0.24, "HSE06": 0.03, "methods_agree_on_the_sign": "no"}, "the polar phase's d33 with its plane clamped, in pm/V": {"r²SCAN+rVV10": -0.76, "r²SCAN": -0.99, "PBEsol": 0.09, "LDA": 0.56, "HSE06": -0.08, "methods_agree_on_the_sign": "no"}, "the tetragonal phase's mean static permittivity": {"r²SCAN+rVV10": -42.7, "r²SCAN": -79.1, "PBEsol": -51.2, "LDA": -20.7, "HSE06": -42.9, "methods_agree_on_the_sign": "yes"}, "the monoclinic phase's mean static permittivity": {"r²SCAN+rVV10": 0.8, "r²SCAN": 0.9, "PBEsol": 0.9, "LDA": 0.6, "HSE06": 0.9, "methods_agree_on_the_sign": "yes"}}, "r²SCAN+rVV10_structure_of_the_polar_phase": {"cell_A": [[10.465, 0.0, 0.0], [0.0, 10.028, 0.0], [0.0, 0.0, 10.123]], "fractional_positions": {"Ta": "0.9819 0.9891 0.9978; 0.4820 0.4895 0.5023; 0.5209 0.2568 0.2493; 0.2683 0.4896 0.7571", "Hf": "0.9820 0.9917 0.5015; 0.0132 0.7568 0.7500; 0.0195 0.7570 0.2506; 0.9834 0.4923 0.9998; 0.9814 0.4927 0.5019; 0.0144 0.2608 0.7520; 0.0138 0.2606 0.2532; 0.7617 0.9869 0.7516; 0.7662 0.9906 0.2479; 0.7280 0.7545 0.9957; 0.7342 0.7597 0.4975; 0.7695 0.4949 0.2492; 0.7371 0.2602 0.9955; 0.7351 0.2598 0.5036; 0.4843 0.9877 0.0002; 0.4858 0.9876 0.5057; 0.5175 0.7582 0.2541; 0.4866 0.4903 0.0006; 0.5169 0.2561 0.7484; 0.2663 0.9920 0.7497; 0.2660 0.9918 0.2504; 0.2365 0.7581 0.0040; 0.2341 0.7622 0.5035; 0.2661 0.4905 0.2509; 0.2336 0.2532 0.9998; 0.2315 0.2585 0.5015", "Ca": "0.7629 0.4928 0.7493; 0.5106 0.7559 0.7503", "O": "0.8687 0.8566 0.8793; 0.8820 0.8537 0.6264; 0.8675 0.8546 0.3728; 0.8930 0.8643 0.1243; 0.9451 0.5939 0.8292; 0.8211 0.5936 0.5512; 0.9410 0.5863 0.3146; 0.8210 0.5909 0.0743; 0.8814 0.3434 0.8833; 0.8868 0.3481 0.6198; 0.8647 0.3559 0.3743; 0.8842 0.3532 0.1273; 0.9377 0.0831 0.8249; 0.8170 0.0893 0.5679; 0.9319 0.0910 0.3197; 0.8173 0.0845 0.0619; 0.6251 0.9132 0.8833; 0.6341 0.8959 0.6203; 0.6174 0.9002 0.3736; 0.6312 0.8923 0.1291; 0.6783 0.6628 0.8398; 0.5655 0.6489 0.5443; 0.6878 0.6651 0.3128; 0.5627 0.6557 0.0790; 0.6071 0.3797 0.8829; 0.6180 0.3954 0.6126; 0.6079 0.3935 0.3714; 0.6371 0.3906 0.1288; 0.6898 0.1653 0.8115; 0.5685 0.1581 0.5687; 0.6833 0.1662 0.3141; 0.5667 0.1589 0.0809; 0.3564 0.8654 0.8828; 0.3722 0.8612 0.6199; 0.3689 0.8602 0.3745; 0.3823 0.8518 0.1278; 0.4240 0.5692 0.8226; 0.3197 0.5852 0.5743; 0.4338 0.5852 0.3276; 0.3156 0.5846 0.0723; 0.3585 0.3482 0.8739; 0.3804 0.3614 0.6277; 0.3711 0.3528 0.3775; 0.3918 0.3505 0.1300; 0.4340 0.0915 0.8224; 0.3210 0.0974 0.5729; 0.4376 0.1003 0.3164; 0.3163 0.0901 0.0736; 0.1096 0.8905 0.8808; 0.1298 0.8982 0.6276; 0.1184 0.8947 0.3765; 0.1335 0.8990 0.1237; 0.1926 0.6570 0.8131; 0.0703 0.6609 0.5697; 0.1894 0.6619 0.3195; 0.0716 0.6594 0.0731; 0.1254 0.4023 0.8735; 0.1372 0.3967 0.6301; 0.1176 0.3954 0.3765; 0.1359 0.3856 0.1256; 0.1800 0.1588 0.8227; 0.0678 0.1599 0.5695; 0.1838 0.1604 0.3196; 0.0607 0.1494 0.0660"}}, "notes_on_the_results": {"doubts": ["The polar phase's atoms moved further after its cell was relaxed, which leaves a stress of 0.6 GPa in r²SCAN+rVV10 and 0.5 GPa in r²SCAN.", "In every method the tetragonal cell has distorted with the cell's own period, and only 15 to 50% of the Hf and Zr that could have eight bonds keep them. That can halve its permittivity."]}, "run_times": ["one phase's search with PET-MAD, and its r²SCAN+rVV10 relaxations in our DFT code, 6 runs (96 atoms): 199 to 557 s each on 8 vCPUs (AMD EPYC, Intel Xeon).", "r²SCAN+rVV10 relaxations and responses to fields and strains, for 3 phases, in our DFT code (96 atoms): 7,923 s on 16 vCPUs (Intel Xeon).", "the phases relaxed again in r²SCAN, in our DFT code, with steps from PET-MAD (96 atoms): 230 s on 8 vCPUs (Intel Xeon).", "r²SCAN relaxations and responses to fields and strains, for 3 phases, in our DFT code (96 atoms): 4,431 s on 16 vCPUs (Intel Xeon).", "the phases relaxed again in PBEsol, in our DFT code, with steps from PET-MAD (96 atoms): 293 s on 8 vCPUs (Intel Xeon).", "PBEsol relaxations and responses to fields and strains, for 3 phases, in our DFT code (96 atoms): 2,847 s on 16 vCPUs (AMD EPYC).", "the phases relaxed again in LDA, in our DFT code, with steps from PET-MAD (96 atoms): 207 s on 8 vCPUs (AMD EPYC).", "LDA relaxations and responses to fields and strains, for 3 phases, in our DFT code (96 atoms): 1,949 s on 16 vCPUs (Intel Xeon 6975P-C).", "responses in our DFT code, with no result as it ran out of memory: 3,715 s on 16 vCPUs (AMD EPYC).", "HSE06 relaxations and responses to fields and strains, for 3 phases, in our DFT code (96 atoms): 552 s on one H100."]}